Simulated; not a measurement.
{"formula": "Ba2Au7Ga2", "space_group": "C2/m", "property": "plasma frequency and Fermi velocity", "method": {"name": "r²SCAN", "program": "The DFT code and BoltzTraP2 26.3.1", "known_error": "In our tests on 28 metals, its plasma frequencies missed the measured ones by 13% in the median and were mostly too high, most of all in the magnets Fe and FeSn, at 1.7 and 2.6 times the measured."}, "notes": ["BoltzTraP2 interpolated the bands from 1736 irreducible k-points. The sums over the Fermi surface are at 300 K, without spin–orbit coupling. The plasma frequency is Drude's, unscreened. All electrons are taken to have one mean free path λ, which isn't calculated. Correlations that make electrons heavier are left out."], "values": {"plasma_frequency_eV": 3.59, "rms_fermi_velocity_1e5_m_per_s": 6.39, "resistivity_times_mean_free_path_1e-16_ohm_m2": 26.1, "lowest_plasma_frequency_eV": 2.68, "highest_plasma_frequency_eV": 4.38, "resistivity_times_mean_free_path_along_best_axis_1e-16_ohm_m2": 18.7, "resistivity_times_mean_free_path_along_worst_axis_1e-16_ohm_m2": 41.7}, "structure": {"cell": {"a": 7.439, "b": 14.312, "c": 5.137, "beta": 97.97}, "sites": [["Ba", "4g", 0, 0.1698, 0], ["Au", "2c", 0, 0, 0.5], ["Au", "4i", 0.3144, 0, 0.2601], ["Au", "8j", 0.184, 0.3348, 0.428], ["Ga", "4i", 0.339, 0, 0.7856]], "relaxed_in": "r²SCAN", "starting_structure": "a calculated one from the Alexandria database"}, "ground_state": {"method": "r²SCAN", "program": "dft", "energy_above_hull_meV_per_atom": 85, "magnetic_order": "none"}, "notes_on_the_results": {"notes": ["The plasma frequency is 4.38 eV along b, 3.51 at 2° from a and 2.68 at 2° from the normal to the ab plane, with a root mean square of 3.59. On their own k-mesh, these sums have 0.30 states per eV and atom at the Fermi level.", "The resistivity times λ is 18.7 × 10⁻¹⁶ Ω m² along b, 26.7 along a and 41.7 normal to the ab plane, with a harmonic mean of 26.1."]}, "run_times": {"this_property": ["r²SCAN single point with band energies, 8 runs (11 atoms, 160 k-points): from 17 s (bands at 320 k-points) to 53 s (bands at 632 k-points) on 16 vCPUs, summing to 4.4 min.", "BoltzTraP2, band interpolation and Boltzmann transport, 4 runs (11 atoms, 4 bands): from 4 s (89 irreducible k-points) to 15 s (1,736 irreducible k-points) on 4 vCPUs (Intel Xeon), summing to 33 s.", "Together these used 72 vCPU-minutes."]}}